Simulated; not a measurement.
{"defect": "interstitial O", "place": "0.1 Å into the monolayer MoS₂ from interface 1, monolayer MoS₂ under amorphous SiO₂", "stack": "amorphous SiO₂ on monolayer MoS₂", "series": ["interstitial O in a stack of amorphous SiO₂ on monolayer MoS₂, by its depth at interface 1, monolayer MoS₂ under amorphous SiO₂"], "model": "The clean cell has 183 atoms and is 12.7 × 11.0 Å in the plane. It repeats 6 Å of monolayer MoS₂ and 16 Å of amorphous SiO₂, with no vacuum. The periodic stack alternates unstrained monolayer MoS₂ with amorphous SiO₂, whose outermost O atoms are 14 Å apart, across van der Waals gaps. The oxide's faces have 2.9 hydroxyl groups per nm². The oxide was melted and quenched alone, between flat walls, on the learned potential NEP89, and then annealed on the learned potential PET-MAD, while a restraint kept the film from polarising along the normal. This one was chosen from 8 that r²SCAN+rVV10 relaxed, by their energies, gaps, built-in fields and odd coordinations. r²SCAN+rVV10 aged it by keeping whichever of 84 local disturbances lowered it, and relaxed its atoms and its period. It is one model of many possible local structures.", "method": "Plane-wave PAW DFT in our DFT code, with waves that fade out about a cutoff of 510 eV and end at 561, the one k-point (¼, ¼, ¼) and 0.01 eV of Gaussian smearing. The meta-GGA r²SCAN and the screened hybrid HSE06 each relaxed all the atoms, at a fixed lattice. In this stack r²SCAN has rVV10 and HSE06 has D3(BJ), and the others have no dispersion. In the model that corrects for periodic images, the sheet has its bulk crystal's permittivities over one layer's spacing, and a further 0.6 Å of vacuum, with smoothed edges, parts it from the insulator on each side. That width was fitted to the far atoms' potentials in 58 charged states of such stacks with glasses, and in five with h-BN. The learned potential PET-MAD, which knows no charge, relaxed 87 starts near this site and proposed 28 forms. Rough neutral single points, and then the relaxed states' orbitals, suggested which charges could be stable with the Fermi level between about -1.6 and 3.7 eV on HSE06's scale below. No charge past ±4 was tried, nor past ±2 in a cell that differs from the clean one only by an O atom or an added H. r²SCAN relaxed the likeliest forms, and some that were built by rule, with the charge +1, 0, −1 or −2. In each charge that it held, it also relaxed any new form among the lowest two that another learned potential found from those forms and 32 or more distortions. That search had two rounds, whose starts and forms are counted together, repeats included. The second had more and other distortions, and handed up to twice as many forms to r²SCAN. In the end, in the model of the images, one Gaussian and its dipole were replaced, unless that gave a lower energy, by three Gaussian charges of either sign, at the defect's centre and 4 Å above and below it, which add up to its own and are fitted to the far atoms' potential. The forms were then ranked again. HSE06 relaxed the lowest of them and further starts, with the charge +1, 0, −1 or −2. Each charge's lowest state was then solved again, in every functional, with a free spin and a search for lower electronic states. A charge counts only if it stays at the defect. Its periodic images are removed by this study's own solution of Komsa and Pasquarello's model, with a Gaussian charge and a fitted dipole between layers of calculated permittivity, lined up at the far atoms. As a check, HSE06 relaxed each state again in a cell of twice the area, without that search. A layer's band edges are calculated apart, in the same functional on a k-mesh, and lined up by the potential at its inner atoms. They are the bulk material's, and lack a thin layer's confinement, though a monolayer's are those of the lone sheet. A crystal's have r²SCAN's shift from spin–orbit coupling, which nothing else has, and a glass's lie in the tails of its bands. No energy has vibrations or temperature.", "known_errors": "Against 10 measured levels of dangling bonds at Si and SiC under SiO₂, HSE06 was 0.58 eV off on average (28% of the gap). That failed our check, as it did no better between like cases than predicting no change. On Si its +1/0 levels were on average 0.31 eV too low (28%), and its 0/−1 levels 0.13 eV too high (12%). On SiC those of a C adatom over a second-layer C, which may not be the measured centre, were 2.01 eV too high (62%). Against 46 measured levels of main-group defects in bulk crystals, placed in the middle of such stacks' channels, HSE06 gave a value for 43, and was 0.13 eV off on average (7% of the gap). That missed our marks, but beat predicting no change between like cases. Against 24 measured levels of transition metals placed likewise, HSE06 was 0.18 eV off on average (13% of the gap). That passed our check. Against 9 measured levels in insulators, which are less surely assigned, HSE06 gave a value for 7, and was 0.54 eV off on average (8% of the insulator's calculated gap), mostly too low. That missed our marks, but beat predicting no change between like cases. Against 36 measured valence offsets at insulators, HSE06 was 0.73 eV off on average (36% of their size), mostly too low. That missed our marks, but beat predicting no change between like cases. HSE06's isotropic hyperfine couplings were a median of 22% from 9 measured ones. That missed our marks, but beat predicting no change between like cases. This stack's HSE06 barrier for holes from MoS₂ into amorphous SiO₂, as a mean over its interfaces, is 1.17 eV (30%) under one laboratory's measurement. A 4×4 k-mesh moved r²SCAN's formation energies of seven defects by up to 0.03 eV (about 1%) in a stack on Si that is 12 Å wide, and a Si vacancy's by 0.18 eV (about 5%) in one of 11 Å. The search for forms had one round unless the method says two, and it can miss a lower one, above all in a glass. After one round, a harder search put some charge over 0.1 eV lower in r²SCAN in 18 of 70 random defects, by 0.55 eV on average (19% of those formation energies) and up to 1.3. After two, a third round did so in 8 of 50 others, by 0.47 eV on average (23% of those formation energies) and up to 1.0. A state with fewer than two unpaired electrons had our DFT code's light search for lower electronic states, and its standard one lowered none of 180 such states. In 139 defects, VASP's r²SCAN levels on the same structures differed by 0.02 eV on average (0.8% of the first layer's HSE06 gap).", "notes": ["In HSE06's charge −2 the whole sheet has slid along the film, as only so small a cell allows. That is in its energy.", "In a cell of twice the area, charge −1 didn't stay at the defect or gave no result, so it may be bound only by the small cell.", "At a level outside the gap of monolayer MoS₂, one of the two charges would in time give its carrier to those bands. It stays at the defect here, since this thin cell's gap is wider or its own atoms hold it."], "conventions": "Edges, levels and orbitals count from each functional's own valence edge of monolayer MoS₂, where that layer comes nearest to the defect. A formation energy has the Fermi level there, and exchanges atoms with O₂ molecules. Atoms keep their numbers in the clean stack. The near atoms' places count from the defect's centre, with z across the layers. Each is at its periodic image nearest that, so a bond may cross the cell's edge. An IAO charge is an atom's charge in our DFT code's intrinsic atomic orbitals. A distortion leaves out any shift of the whole sheet against the film.", "band_edges_eV": {"HSE06": {"monolayer MoS₂": {"valence": 0.0, "conduction": 2.12}, "amorphous SiO₂": {"valence": -2.7, "conduction": 4.77}}, "HISS": {"monolayer MoS₂": {"valence": 0.0, "conduction": 2.14}, "amorphous SiO₂": {"valence": -3.33, "conduction": 5.21}}, "TASK": {"monolayer MoS₂": {"valence": 0.0, "conduction": 1.76}, "amorphous SiO₂": {"valence": -2.31, "conduction": 6.18}}, "r²SCAN": {"monolayer MoS₂": {"valence": 0.0, "conduction": 1.73}, "amorphous SiO₂": {"valence": -2.07, "conduction": 4.18}}}, "lowest held charges as the Fermi level rises through the gap of monolayer MoS₂": {"HSE06": ["0"], "HISS": ["0"], "TASK": ["0"], "r²SCAN": ["0"]}, "charge_transition_levels": [{"charges": "0/−1", "eV": {"HSE06": 2.31, "r²SCAN": 2.06}, "against monolayer MoS₂": {"over the conduction edge": ["HSE06", "r²SCAN"]}, "in_HSE06": {"both_charges_can_be_the_lowest": true, "mass_weighted_distortion_angstrom_root_u": 4.3, "note_on_the_distortion": "Its largest move is H180's, about 8 Å from the defect, and may be a rearrangement of the stack's own. The atoms within 5 Å of the defect give 2.2 Å√u.", "from the edges of monolayer MoS₂, eV": {"over_valence": 2.31, "under_conduction": -0.19}, "from the edges of amorphous SiO₂, eV": {"over_valence": 5.01, "under_conduction": 2.46}, "at the fixed atoms of charge −1": {"vertical_level_eV": 1.86, "relaxation_energy_eV": 0.45}}}, {"charges": "−1/−2", "eV": {"HSE06": 2.62, "r²SCAN": 2.25}, "against monolayer MoS₂": {"over the conduction edge": ["HSE06", "r²SCAN"]}, "in_HSE06": {"both_charges_can_be_the_lowest": true, "from the edges of monolayer MoS₂, eV": {"over_valence": 2.62, "under_conduction": -0.5}, "from the edges of amorphous SiO₂, eV": {"over_valence": 5.32, "under_conduction": 2.15}, "at the fixed atoms of charge −2": {"vertical_level_eV": 2.38, "relaxation_energy_eV": 0.25}}}], "U = E(q+1) + E(q−1) − 2E(q), in eV, by q": {"−1": {"HSE06": 0.31, "r²SCAN": 0.19}}, "charge_states": [{"charge": "0", "formation_energy_eV": {"HSE06": -0.75, "HISS": -0.57, "r²SCAN": -0.8}, "in_HSE06": {"net_spin_moment_mu_B": 0, "atoms": [{"atom": "O184", "bonds_angstrom": {"S13": 1.477}, "iao_charge": -0.86}], "new_bonds_angstrom": {"S13–O184": 1.48}, "largest_move_of_a_host_atom_angstrom": {"within 5 Å": 0.28, "beyond": 0.27}, "included_correction_for_periodic_images_eV": 0.0, "near_atoms_angstrom": {"O184": [0.0, 0.0, 0.0], "S13": [0.03, -0.05, -1.48], "H177": [-1.36, 0.75, 1.11], "O93": [-2.11, 0.84, 1.72], "O124": [-2.27, -1.83, 1.67], "S15": [-1.55, 2.68, -1.38], "S43": [-3.13, -0.07, -1.38], "S27": [1.63, 2.68, -1.37], "Mo26": [0.04, 1.8, -2.93], "Mo12": [-1.57, -1.0, -2.93], "Mo23": [1.66, -1.0, -2.91], "S4": [-1.54, -2.81, -1.4], "S24": [3.23, -0.08, -1.36], "S10": [1.63, -2.82, -1.37], "Si60": [-2.37, -0.5, 2.61], "O149": [0.1, -3.05, 1.9], "O156": [-1.24, -0.66, 3.75]}}, "change of HSE06's formation energy in a cell of twice the area, eV": 0.01, "higher_forms_without_the_electronic_search": {"r²SCAN": [{"eV_higher": 0.49, "net_spin_moment_mu_B": 0, "new_bonds_angstrom": {"S4–O149": 1.47, "Si71–O184": 1.62, "Si75–O184": 1.65}, "broken_bonds_angstrom": {"Si71–O149": 4.18, "Si75–O149": 2.52}}, {"eV_higher": 2.04, "net_spin_moment_mu_B": 0, "new_bonds_angstrom": {"Si71–O184": 1.67, "O149–O184": 1.47}, "broken_bonds_angstrom": {"Si71–O149": 2.61}}, {"eV_higher": 2.57, "net_spin_moment_mu_B": 0, "new_bonds_angstrom": {"Si71–O184": 1.64, "O106–O184": 1.47}, "broken_bonds_angstrom": {"Si71–O106": 2.62}}, {"eV_higher": 2.64, "net_spin_moment_mu_B": 0, "new_bonds_angstrom": {"Si71–O184": 1.65, "O106–O184": 1.47}, "broken_bonds_angstrom": {"Si71–O106": 2.58}}, {"eV_higher": 2.7, "net_spin_moment_mu_B": 0, "new_bonds_angstrom": {"Si71–O184": 1.65, "O106–O184": 1.49}}]}}, {"charge": "−1", "formation_energy_eV": {"HSE06": 1.56, "r²SCAN": 1.26}, "in_HSE06": {"net_spin_moment_mu_B": 1, "atoms": [{"atom": "O184", "bonds_angstrom": {"S13": 1.484}, "iao_charge": -0.87}, {"atom": "Mo12", "bonds_angstrom": {"S13": 2.315, "S14": 2.383, "S44": 2.4, "S4": 2.405, "S43": 2.416, "S5": 2.42}, "iao_charge": 0.33, "iao_charge_in_the_clean_stack": 0.41}], "new_bonds_angstrom": {"S13–O184": 1.48}, "largest_move_of_a_host_atom_angstrom": {"within 5 Å": 0.41, "beyond": 1.53}, "hirshfeld_spins": {"Mo12": 0.41, "Mo42": 0.16, "Mo41": 0.09, "Mo32": 0.08}, "hyperfine_couplings_MHz": [{"atom": "S13", "isotope": "S-33", "isotropic": 63.2, "principal_values": [61.7, 63.4, 64.6]}, {"atom": "Mo12", "isotope": "Mo-95", "isotropic": 8.3, "principal_values": [-16.9, 9.7, 32.2]}, {"atom": "Mo42", "isotope": "Mo-95", "isotropic": 5.6, "principal_values": [-4.7, 5.6, 16.0]}, {"atom": "Mo32", "isotope": "Mo-95", "isotropic": 10.0, "principal_values": [6.4, 7.7, 16.0]}], "localised_orbitals": [{"eV": 2.05, "spin": "up", "filling": 1.0, "share_on_the_near_atoms": 0.4, "largest_shares": {"Mo12": 0.23, "Mo42": 0.13, "Mo41": 0.1, "Mo32": 0.05}}], "included_correction_for_periodic_images_eV": 0.15, "near_atoms_angstrom": {"O184": [0.01, 0.11, 0.02], "S13": [-0.02, 0.02, -1.47], "H177": [-1.34, 0.72, 1.08], "O93": [-2.08, 0.82, 1.71], "O124": [-2.27, -1.85, 1.71], "S24": [3.14, -0.01, -1.42], "Mo12": [-1.54, -0.89, -2.95], "S27": [1.55, 2.74, -1.43], "S10": [1.54, -2.76, -1.42], "Mo23": [1.56, -0.92, -2.96], "S15": [-1.63, 2.73, -1.43], "Mo26": [-0.04, 1.84, -2.98], "S4": [-1.65, -2.76, -1.45], "S43": [-3.23, -0.05, -1.44], "Si60": [-2.35, -0.5, 2.61], "O149": [0.1, -3.08, 1.91], "O156": [-1.21, -0.65, 3.75], "S14": [0.0, 0.01, -4.53], "S44": [-3.21, -0.05, -4.46], "S5": [-1.64, -2.75, -4.49]}}, "higher_forms_without_the_electronic_search": {"r²SCAN": [{"eV_higher": 0.22, "net_spin_moment_mu_B": 1, "new_bonds_angstrom": {"S24–O184": 1.48}}, {"eV_higher": 1.1, "net_spin_moment_mu_B": 1, "new_bonds_angstrom": {"Si71–O184": 1.59, "Si75–O184": 1.8}, "broken_bonds_angstrom": {"Si71–O149": 3.35}}, {"eV_higher": 1.16, "net_spin_moment_mu_B": 1, "new_bonds_angstrom": {"Si71–O184": 1.66}}, {"eV_higher": 1.27, "net_spin_moment_mu_B": 1, "new_bonds_angstrom": {"Si71–O184": 1.59}, "broken_bonds_angstrom": {"Si71–O149": 2.98}}, {"eV_higher": 1.59, "net_spin_moment_mu_B": 1, "new_bonds_angstrom": {"S4–O149": 2.03, "Si71–O184": 1.55}, "broken_bonds_angstrom": {"Si71–O149": 4.06}}]}}, {"charge": "−2", "formation_energy_eV": {"HSE06": 4.18, "r²SCAN": 3.51}, "in_HSE06": {"net_spin_moment_mu_B": 0, "atoms": [{"atom": "O184", "bonds_angstrom": {"S13": 1.5}, "iao_charge": -0.89}], "new_bonds_angstrom": {"S13–O184": 1.5}, "largest_move_of_a_host_atom_angstrom": {"within 5 Å": 0.57, "beyond": 1.55}, "localised_orbitals": [{"eV": 2.71, "spin": "up", "filling": 1.0, "share_on_the_near_atoms": 0.41, "largest_shares": {"Mo12": 0.17, "Mo42": 0.1, "Mo41": 0.08, "S13": 0.05}}, {"eV": 2.71, "spin": "down", "filling": 1.0, "share_on_the_near_atoms": 0.41, "largest_shares": {"Mo12": 0.17, "Mo41": 0.1, "Mo42": 0.08, "S13": 0.05}}], "included_correction_for_periodic_images_eV": 0.37, "near_atoms_angstrom": {"O184": [-0.03, 0.22, 0.11], "S13": [-0.07, 0.1, -1.38], "H177": [-1.32, 0.72, 1.06], "O93": [-2.07, 0.82, 1.7], "S10": [1.47, -2.69, -1.43], "O124": [-2.27, -1.84, 1.72], "Mo12": [-1.5, -0.77, -2.94], "S24": [3.07, 0.05, -1.44], "Mo23": [1.44, -0.83, -2.97], "S27": [1.49, 2.81, -1.44], "Mo26": [-0.1, 1.83, -2.97], "S4": [-1.73, -2.68, -1.47], "Si60": [-2.33, -0.49, 2.6], "S15": [-1.69, 2.79, -1.44], "S43": [-3.28, -0.01, -1.46], "O149": [0.1, -3.09, 1.89], "O156": [-1.19, -0.63, 3.75]}}, "change of HSE06's formation energy in a cell of twice the area, eV": 0.13, "higher_forms_without_the_electronic_search": {"r²SCAN": [{"eV_higher": 0.28, "net_spin_moment_mu_B": 0, "new_bonds_angstrom": {"S24–O184": 1.49}}, {"eV_higher": 0.45, "net_spin_moment_mu_B": 0, "new_bonds_angstrom": {"Si71–O184": 1.55}, "broken_bonds_angstrom": {"Si71–O149": 4.66}}, {"eV_higher": 0.52, "net_spin_moment_mu_B": 0, "new_bonds_angstrom": {"Si71–O184": 1.55}, "broken_bonds_angstrom": {"Si71–O149": 4.62}}, {"eV_higher": 0.96, "net_spin_moment_mu_B": 0, "new_bonds_angstrom": {"Si56–O184": 1.87, "Si71–O184": 1.6}, "broken_bonds_angstrom": {"Si71–O149": 4.65}}]}}], "to_add_to_HSE06's_formation_energies_eV": {"with O from amorphous SiO₂ that is in equilibrium with the element Si": 4.3}, "charges_tried_and_not_held": {"HSE06": {"+1": "a hole lay in the stack's own filled states, wholly or in part"}, "HISS": {"−1": "the charge or a change of bonds went elsewhere in the stack", "−2": "the charge or a change of bonds went elsewhere in the stack"}, "TASK": {"−1": "an electron lay in the stack's own empty states, wholly or in part"}, "r²SCAN": {"+1": "a hole lay in the stack's own filled states, wholly or in part"}}, "agreement_of_the_functionals": {"levels_that_all_put_on_the_same_side_of_each_edge": "2 of 2", "largest_spread_of_a_level": "0.37 eV, or 17% of HSE06's gap of monolayer MoS₂", "values_of_U_of_one_sign": "1 of 1", "formation_energies_of_one_sign": "3 of 3"}, "run_times": ["r²SCAN relaxation in our DFT code (183 atoms): 63 s on 16 vCPUs (AMD EPYC).", "search of the defect's forms with the learned potential PET-MAD, 2 runs (184 atoms): 316 to 366 s each on 16 vCPUs (AMD EPYC).", "r²SCAN single point with a search for lower states in our DFT code (183 atoms): 199 s on 16 vCPUs (AMD EPYC).", "r²SCAN rough single points on the proposed forms in our DFT code, 8 runs (184 atoms): 23 to 104 s each on 16 vCPUs (AMD EPYC 9755, Intel Xeon 6975P-C).", "r²SCAN relaxation in our DFT code, 26 runs (183 to 184 atoms): 12 to 39 s each on one H100.", "relaxations with a learned potential, and not DFT, 6 runs (184 atoms): 7 to 20 s each on one shared H100.", "r²SCAN single point with a search for lower states in our DFT code, 6 runs (184 atoms): 13 to 18 s each on one H100.", "HSE06 relaxation in our DFT code (183 atoms): 453 s on 16 vCPUs (AMD EPYC).", "HSE06 single point with a search for lower states in our DFT code (183 atoms): 909 s on 16 vCPUs (AMD EPYC).", "HSE06 relaxation in our DFT code, 8 runs (184 to 367 atoms): 24 to 199 s each on one H100.", "HSE06 single point with a search for lower states in our DFT code, 5 runs (184 atoms): 35 to 182 s each on one H100.", "HISS single point with a search for lower states in our DFT code, 3 runs (184 atoms): 57 to 224 s each on one H100.", "HISS single point with a search for lower states in our DFT code (183 atoms): 1,029 s on 16 vCPUs (AMD EPYC).", "TASK single point with a search for lower states in our DFT code, 3 runs (184 atoms): 15 to 19 s each on one H100.", "TASK single point with a search for lower states in our DFT code (183 atoms): 193 s on 16 vCPUs (AMD EPYC).", "HSE06 relaxation in our DFT code (366 atoms): 61 s on one H200."]}